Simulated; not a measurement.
{"formula": "RaAg2GeS4", "space_group": "I-42m", "property": "band gap", "method": {"name": "HSE06, without phonons or spin–orbit coupling, but for the values that name the coupling", "program": "dft", "known_error": "In our tests on 80 compounds of Cu or Ag, HSE06 missed the measured gap by 0.35 eV on average, and was usually too narrow."}, "notes": ["The change that spin–orbit coupling makes to the gap is from HSE06 made self-consistent with it.", "Coordinates of k are in the reciprocal axes of the conventional cell.", "The remaining notes are on the crystal's structure and ground state.", "Nearly all the compounds of Ra from which the hull is built are copies of like elements' compounds, so a missing competing phase is likelier than usual."], "values": {"band_gap_eV": 1.71, "gap_type": "indirect", "valence_top_at": "zone-boundary point k = (0, 0, 1)", "conduction_bottom_at": "Γ", "least_direct_gap_eV": 2.38, "least_direct_gap_at": "zone-boundary point k = (0, 0, 1)", "band_gap_with_spin_orbit_eV": 1.7, "least_direct_gap_with_spin_orbit_eV": 2.38}, "structure": {"cell": {"a": 6.841, "c": 8.367}, "sites": [["Ag", "4d", 0, 0.5, 0.25], ["Ra", "2a", 0, 0, 0], ["Ge", "2b", 0, 0, 0.5], ["S", "8i", 0.1874, 0.1874, 0.3467]], "relaxed_in": "r²SCAN", "starting_structure": "a calculated one, made by putting other elements into a structure from the Materials Project or the Crystallography Open Database, with its cell estimated from like compounds, by learned potentials and a fit to DFT's volumes"}, "ground_state": {"method": "r²SCAN", "program": "dft", "energy_above_hull_meV_per_atom": 0, "band_gap_eV": 1.09, "band_gap_with_spin_orbit_eV": 1.09, "magnetic_order": "none"}, "run_times": {"this_property": ["HSE06 single point with band energies (8 atoms, 5×5×5 k-mesh, bands at 3 k-points): 33 s on 16 vCPUs (AMD EPYC).", "HSE06 single point (8 atoms, 16 k-points): 8 s on 16 vCPUs (AMD EPYC).", "HSE06+SOC single point (8 atoms, 16 k-points): 96 s on 16 vCPUs (AMD EPYC).", "Together these used 37 vCPU-minutes."]}}